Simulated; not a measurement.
{"title": "Diffusion of W through NbB₂, by Nb vacancies", "series": ["Guests in NbB₂, on the Nb site", "W in conducting borides, oxides and phosphides, on a metal's site"], "method": "Plane-wave PAW DFT in our DFT code, in a neutral periodic cell of the ideal crystal, of fixed size, at 0 K, with no zero-point energy or spin–orbit coupling. The learned potential PET-OMat-S 1.0 proposed starting structures, and gives none of the values. r²SCAN relaxed them with quicker settings: a 2×2×2 k-mesh, a smearing of 0.2 eV, coarser grids, larger cores for a host's late metals, and plane waves that fade out around 390 eV. r²SCAN's energies are single points at those structures, on a 6×6×5 mesh (interpolated from a coarser one) with that cutoff at 390 eV and a search for lower electronic and magnetic states, and are extrapolated from a smearing of 0.1 eV to none. PBEsol, RPBE and optB86b-vdW gave single points on the coarse mesh, with spin only where r²SCAN has moments and with those structures stretched to each one's own lattice, and take r²SCAN's correction for the mesh. HSE06 did likewise at r²SCAN's lattice, for r²SCAN's lowest form and highest saddle alone, though a hybrid on so coarse a mesh is unreliable in a conductor.", "search": "The potential found 11 forms and tried 75 paths between them. r²SCAN then made 11 relaxations, screened the saddles that could matter by single points, and made 4 climbing-image elastic bands, from bent starts. No saddle's vibrations were calculated. The search allows one vacancy, within 5.6 Å of the guest, and at most one host atom on a wrong site, so it leaves out clusters of vacancies. This is diffusion through the perfect lattice, while in a real film grain boundaries are often much faster.", "definitions": "The migration barrier is the highest saddle of the lowest path found on which the guest can travel without end, over the defect's lowest form. The pair has to travel as a whole, so the vacancy must also get round the guest, or leave it and come back. A binding energy is positive where the two attract. The activation energies are the highest saddle over the lone guest on its site, with and without the cost of making the vacancy, and hold at low temperature while few guests are paired. But where a vacancy costs less than the binding energy, most guests on these sites are paired in equilibrium, so the one with equilibrium vacancies counts from the pair, and equals the migration barrier. Clusters aren't allowed for. A guest that prefers another sort of site has to pay that difference too. A removed host atom joins its own pure element (body-centred cubic Nb; α-rhombohedral B), so energies for different sites aren't for one equilibrium. A relaxation volume is by how much the defect would swell the crystal at a fixed shape (which the bulk modulus also assumes), and directions are on the conventional cell's three axes.", "known_errors": "Against measurements, the main method's activation energies with equilibrium vacancies, taken at a pure element's chemical potential or midway between the two and not at these records' narrower limits, were 51% off on average (2.25 eV, and at worst 101% too high, for Mo in MoSi₂) for 10 cases in TiC, ZrC, NbC, NiAl, MoSi₂, TiSi₂, CoSi₂ and TiN, and 9 were too high. That misses our mark for the values. The other functionals erred alike. The cell's size and the search's limits explain a part. The rest, which wasn't tested, is probably that real samples are off stoichiometry, and diffuse by clusters of defects or along boundaries. So diffusion in a real film may be many decades faster. The barrier wasn't checked apart from the other terms. In tests, a final mesh 1.6 times as dense moved 9 barriers by 0.01 eV on average (0.4% of their size, and 0.03 eV at most), and 21 vacancies' formation energies by 0.03 eV on average (1.4% of their size, and 0.13 eV at most). Cells of twice the size moved 14 barriers by 0.09 eV on average (3.0% of their size, and 0.39 eV at most), and 12 vacancies' formation energies by 0.07 eV on average (2.3% of their size, and 0.29 eV at most). VASP in our DFT code's place moved 7 barriers by 0.01 eV on average (0.3% of their size, and 0.02 eV at most), and 4 vacancies' formation energies by 0.01 eV on average (0.3% of their size, and 0.02 eV at most). The search can miss a lower path or form. Of 53 routes that a test searched again, twice as hard and with other potentials, 4 ended with a saddle or a resting form over 0.1 eV lower, and 2 with one that much higher, by up to 23% of the barrier. Binding energies are less sure in proportion. The denser mesh moved 7 of them by 0.03 eV on average (9% of their size, and 0.06 eV at most), and the larger cells moved 10 by 0.04 eV (10%, and 0.14 eV at most).", "host": {"name": "NbB₂", "structure": "AlB₂ type", "space_group": "P6/mmm (191)", "r²SCAN lattice constants, Å": [3.102, 3.102, 3.324], "r²SCAN bulk modulus, GPa": 297, "supercell": "192 sites, at least 12.41 Å from their images", "formation energy, eV per atom": {"r²SCAN": -0.75, "PBEsol": -0.79, "RPBE": -0.71, "optB86b-vdW": -0.74}, "r²SCAN mean Bader charges, e": {"Nb": 1.42, "B": -0.71}}, "values": {"migration barrier, eV": {"r²SCAN": 5.66, "PBEsol": 6.03, "RPBE": 5.55, "optB86b-vdW": 5.66, "HSE06": 5.77}, "vacancy's formation energy, eV": {"against pure Nb": {"r²SCAN": 1.35, "PBEsol": 1.87, "RPBE": 1.36, "optB86b-vdW": 1.57}}, "binding energy of the lowest pair, eV": {"r²SCAN": 0.16, "PBEsol": 0.17, "RPBE": 0.16, "optB86b-vdW": 0.16}, "activation energy at a fixed concentration of vacancies, eV": {"r²SCAN": 5.5, "PBEsol": 5.87, "RPBE": 5.39, "optB86b-vdW": 5.51}, "r²SCAN binding energy of a pair 5.37 Å apart, partly with the quicker settings, eV": -0.02, "the path's highest hop that moves the guest": {"in which": "the guest moves 3.06 Å", "its top over the lowest pair, eV": {"r²SCAN": 5.34, "PBEsol": 5.78, "RPBE": 5.28, "optB86b-vdW": 5.41}}, "directions": "That barrier is for travel within the (0 0 1) plane or any equivalent. A vacancy that goes further than 5.6 Å from the guest wasn't tried, and might open more directions at that barrier.", "migration barrier in all three dimensions (an upper bound), eV": {"r²SCAN": 8.26, "PBEsol": 8.67, "RPBE": 7.96, "optB86b-vdW": 8.28}, "agreement": "r²SCAN, PBEsol, RPBE and optB86b-vdW put the migration barrier from 5.55 to 6.03 eV, a spread of 8% of r²SCAN's value."}, "rates": {"about": "Each is log₁₀ of a rate in s⁻¹, as ν exp(−E/kT) with that functional's energy. ν is 5.6 THz, the frequency in a sine-shaped well of the limiting hop's r²SCAN height, length and mass. That leaves out the entropy and the number of equivalent hops, which can add two or more decades, and an error of 0.1 eV is 0.75 decades at 400 °C.", "one pair's passages over the highest saddle": {"100 °C": {"r²SCAN": -63.8, "PBEsol": -68.7, "RPBE": -62.2, "optB86b-vdW": -63.8}, "400 °C": {"r²SCAN": -29.7, "PBEsol": -32.4, "RPBE": -28.8, "optB86b-vdW": -29.7}, "800 °C": {"r²SCAN": -13.9, "PBEsol": -15.6, "RPBE": -13.3, "optB86b-vdW": -13.9}}}, "the lowest form, in r²SCAN": {"form": "The guest is on a site of Nb, 0.02 Å from its centre. Empty site: Nb (3.1 Å from the guest).", "guest's nearest atoms' distances, Å": {"B": [2.39, 2.39, 2.39, 2.4, 2.42, 2.42, 2.42, 2.43, 2.45, 2.45, 2.45, 2.45], "Nb": [3.07, 3.09, 3.1]}, "guest's Bader charge, e": 1.13, "guest's Bader volume, Å³": 12.7, "guest's moment, μB": 0.0, "relaxation volume, Å³": -6.5, "atoms around the guest (x y z from it, Å)": "B 0.02 -1.78 1.59; B 0.02 -1.78 -1.60; B 1.54 -0.90 1.59; B 1.54 -0.90 -1.60; B -1.54 -0.88 1.65; B -1.54 -0.88 -1.65; B 1.54 0.90 1.64; B 1.54 0.90 -1.65; B -1.55 0.91 1.66; B -1.55 0.91 -1.66; B 0.00 1.80 1.66; B 0.00 1.80 -1.66; Nb -1.54 -2.66 0.00; Nb 3.09 0.01 0.00; Nb -3.10 0.02 0.00; Nb 1.54 2.70 0.00; Nb -1.55 2.70 0.00; Nb -0.01 0.02 3.32; Nb -0.01 0.02 -3.33"}, "the highest saddle, in r²SCAN": {"on a hop in which": "an atom of Nb moves 3.07 Å", "that atom's nearest atoms' distances, Å": {"B": [2.09, 2.09, 2.25, 2.25, 2.56, 2.56, 2.57, 2.57], "W": [2.59]}, "guest's nearest atoms' distances, Å": {"B": [2.26, 2.26, 2.34, 2.34, 2.34, 2.35, 2.52, 2.52, 2.52, 2.53, 2.92, 2.93], "Nb": [2.59, 2.91, 2.91]}, "guest's Bader charge, e": 0.89, "guest's Bader volume, Å³": 12.7, "guest's moment, μB": 0.0, "relaxation volume, Å³": 1.6, "atoms around the guest (x y z from it, Å)": "B -1.31 0.75 1.68; B -1.31 0.75 -1.69; B 0.26 1.61 1.67; B 0.26 1.61 -1.68; B -1.27 -1.04 1.67; B -1.27 -1.04 -1.68; B 1.82 0.65 1.61; B 0.34 -1.92 1.60; B 1.82 0.65 -1.62; B 0.34 -1.92 -1.61; Nb 2.25 -1.29 0.00; Nb -1.33 2.59 0.00; Nb -2.91 -0.15 0.00; B 1.81 -1.05 2.03; B 1.81 -1.05 -2.04; Nb 1.81 2.48 0.00; Nb -1.25 -2.81 0.00; Nb 0.24 -0.15 3.40; Nb 0.24 -0.15 -3.41"}, "path": {"about": "Energies here are r²SCAN's with the quicker settings, over form A, which is the lowest with the final ones. These hops can be repeated without end, and each round advances the guest by 1.55 Å along [1 0 0] on average.", "forms": {"A": {"energy, eV": 0.0, "form": "The guest is on a site of Nb, 0.02 Å from its centre. Empty site: Nb (3.1 Å from the guest)."}}, "hops": [{"from": "A", "to": "A", "in which": "an atom of Nb moves 3.07 Å", "top, eV": 5.65}, {"from": "A", "to": "A", "in which": "the guest moves 3.06 Å", "top, eV": 5.33}]}, "notes_on_the_results": {"doubts": ["In r²SCAN this ideal crystal would gain by forming vacancies at any chemical potentials, so a real one probably differs from it, and nothing is given for an equilibrium."]}, "run_times": ["r²SCAN relaxation of the perfect supercell, in our DFT code (192 atoms): 84 s on 16 vCPUs (AMD EPYC).", "r²SCAN single points at the full cutoff, on the fine mesh with a search for lower electronic states, and on the coarse mesh, in our DFT code, 8 runs (191 to 192 atoms): 528 to 1,466 s each on 16 vCPUs (AMD EPYC, Intel Xeon).", "single points in PBEsol, RPBE, optB86b-vdW, in our DFT code, 4 runs (191 to 192 atoms): 158 to 3,765 s each on 8 vCPUs (AMD EPYC, Intel Xeon).", "relaxations of a reference crystal or molecule in each functional, in our DFT code, 8 runs (1 to 36 atoms): 4 to 49 s each on 8 vCPUs (AMD EPYC).", "a search for forms and paths with the learned potential PET-OMat-S 1.0, which only proposes structures (191 atoms): 1,420 s on 8 vCPUs (AMD EPYC).", "a stretch of the search for the lowest path, which is many r²SCAN relaxations and elastic bands, in our DFT code, 4 runs (191 atoms): 1,713 to 4,365 s each on 16 vCPUs (AMD EPYC, Intel Xeon).", "single points in HSE06, in our DFT code (191 atoms): 58 s on one H100.", "a search for single sites' forms with the learned potential PET-OMat-S 1.0, which only proposes structures, 2 runs (191 to 192 atoms): 71 to 722 s each on 4 vCPUs (AMD EPYC).", "r²SCAN relaxations of one site, in our DFT code, 2 runs (191 to 192 atoms): 99 to 173 s each on 8 vCPUs (AMD EPYC)."]}